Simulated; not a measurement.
{"fragment": "F", "formula": "F", "covered_by": "I*, 4 in the cell, or 2.9 a nm²", "face": "Al₃Ta(110)", "about": "Part of a network of reactions for the thermal atomic layer deposition of Al3Ta on itself. The slab was cut from the crystal at rev-vdW-DF2's lattice (a = 3.846, c = 8.550 Å), and is 8.1 Å thick, with its lowest 57% of atoms held and Al outermost. In rev-vdW-DF2 it had the lowest surface energy of 23 endings of 9 low-index faces that aren't polar, each in its smallest cell, at chemical potentials midway between those of the film's equilibria with its two neighbouring solids. In rev-vdW-DF2's tests of this slab with Cl, CO and an adatom, a finer k-mesh than the energies' moved an energy of adsorption by up to 0.01 eV (0.7%), a wider cell (where the site was the same) by 0.01 eV (0.6%), and more held layers by 0.04 eV (2.3%), where the percentages are of those energies' mean size.", "method": "Plane-wave PAW DFT in our DFT code. rev-vdW-DF2 made the structures and vibrations, from starts that learned potentials proposed, and r²SCAN+rVV10, optB88-vdW and RPBE are single points on those structures. optB88-vdW is close kin to rev-vdW-DF2, so their agreement shows little. RPBE has no dispersion, so it binds large fragments too weakly, to the slab and to each other. A star marks what is adsorbed. Energies are electronic, with no zero-point energy unless they say so. PET-MAD ran with D3 dispersion. The slab is Al66Ta18, with its lowest 48 atoms held, in a cell of 1.40 nm² by 25 Å, with a dipole correction. Its k-mesh is 2×2 shifted for structures and 3×3 for energies, which are extrapolated from a Gaussian smearing of 0.2 eV. Each energy had a search for lower electronic states. rev-vdW-DF2's also tested for a magnet, and the other methods have spin only where it found one. In a bond or a structure the slab's atoms are marked (s) and the layer's (l), and z is from the slab's highest atom under the layer alone. Atoms count as bonded within 1.22 times the sum of their covalent radii plus 0.1 Å, and hollows of different stacking aren't told apart. Wavenumbers are with the slab held still, so by the reduced mass the stretch of a bond to one of its atoms is too low, by up to about half where that atom is much the lighter. The layer is held still too, so the stretch of a heavy atom's bond to one of its light atoms can be several times too low. The layer's copies are spectators, and whatever the equation names is added to them. Every structure has that same count, which stay whole on the slab but are arranged anew, and its energy is taken against the layer alone, as its own search arranged it, which needn't be the lowest way. What is added can squeeze the spectators into the rest of a small cell, which can cost more than on a wide face at this coverage. Only a metal atom that is added, bare or in a complex, may bond to spectators, and not if one of its ligands is their like. Any other bond to one counts as another species, and so as another step. Whether such a layer would form, or last at a process's temperature, isn't tested here.", "the_layer_alone_in_rev-vdW-DF2": {"copies_by_their_bonds": {"I to 2 Al": 4}}, "known_errors": ["Against 9 binding energies of H, O and small molecules on Ru, Rh and Ir, derived from measurements, the mean absolute error was 0.33 eV (29% of the mean size) in rev-vdW-DF2, 0.49 (43%) in r²SCAN+rVV10, 0.33 (29%) in optB88-vdW and 0.29 (25%) in RPBE. In rev-vdW-DF2, all of them were too strong. RPBE's error is mostly that of NH₃ and two alkanes, which it binds too weakly or not at all. In rev-vdW-DF2, 7 differences between them of over 0.2 eV (0.61 on average) were 25% off, and 100% had the right sign. So rev-vdW-DF2 missed our pass mark (0.2 eV and 25%, with differences under 50% off and 85% right in sign). Trends between faces are barely tested. No measured case had a halogen, a precursor or a large ligand, or was on Mo or a compound.", "That check is of clean faces. Among spectators only two values were checked, water's binding among O on Ru and CO's barrier to burning among O on Rh (with 0.44 of a layer, against the measured 0.5), and the mean absolute error was 0.18 eV (20% of the mean size) in rev-vdW-DF2, 0.33 (37%) in r²SCAN+rVV10, 0.18 (21%) in optB88-vdW and 0.27 (30%) in RPBE. These are too few for a pass.", "A lower arrangement may exist. A fragment that is no step's reactant has seldom had such a start.", "Of 161 random states and tops on covered faces, a search twice as long from another seed found one lower by over 0.1 eV for 29 (18%), by 1.12 eV at most, and only a higher one for 25. It found one for 1 of the 2 that had none.", "In 14 random cases with no spin in the narrower cells, VASP's r²SCAN+rVV10 gave the saddles' heights over their two ends within 0.008 eV of this program's on average (1.0% of their mean size), and 0.04 eV at worst."], "search": "The learned potential PET-MAD relaxed 68 starts, and then 32 changes to the lowest. Some were set aside, as it bonded to a spectator (6 starts). Another learned potential relaxed the lowest again. DFT relaxed 5 of the proposed structures.", "reaction": "F(g) → F*", "its_energy_eV": {"covered": {"rev-vdW-DF2": -5.42, "r²SCAN+rVV10": -5.24, "optB88-vdW": -5.43, "RPBE": -4.93, "range": "0.50 eV, 10% of their mean size (0.19 eV without RPBE)", "signs": "agree"}, "clean": {"rev-vdW-DF2": -5.58, "r²SCAN+rVV10": -5.42, "optB88-vdW": -5.59, "RPBE": -5.12}}, "rise_from_the_clean_face_eV": {"rev-vdW-DF2": 0.17, "r²SCAN+rVV10": 0.18, "optB88-vdW": 0.16, "RPBE": 0.19, "range": "0.03 eV, 17% of their mean size (0.02 eV without RPBE)", "signs": "agree"}, "in_rev-vdW-DF2": {"bonded": "F to 2 Al", "bonded_on_the_clean_face": "F to 2 Al", "bonds_to_the_slab_Å": {"F1–Al(s)": [1.89, 1.89]}, "bader_charge_e": -0.98, "work_function_eV": {"the_layer_alone": 4.75, "with_it": 4.8}, "wavenumbers_cm-1": "144 233 367", "to_the_nearest_spectators_Å": ["F1–I(l) 3.94", "F1–I(l) 5.56", "F1–I(l) 6.81"], "structure_Å": "F1 0.00 0.00 1.28; Al(s) -1.36 -0.26 -0.01; Al(s) 1.36 -0.25 -0.01; I(l) 0.00 3.77 2.41; I(l) -5.44 -0.25 2.40; I(l) -5.43 3.94 2.41"}, "run_times": ["a search for a fragment's layers with the learned potential PET-MAD (102 atoms): 1,970 s on 16 vCPUs (AMD EPYC).", "anneals by molecular dynamics, and relaxations with a learned potential, and not DFT (88 atoms): 87 s on one shared H100.", "relaxations with a learned potential, and not DFT, 2 runs (88 to 89 atoms): 1 s each on one shared H100.", "rev-vdW-DF2 relaxation of a slab in our DFT code, 9 runs (88 to 89 atoms): 55 to 237 s each on 16 vCPUs (AMD EPYC, Intel Xeon).", "rev-vdW-DF2 single point on a slab in our DFT code, with a search for lower electronic states, 3 runs (88 to 89 atoms): 101 to 550 s each on 16 vCPUs (AMD EPYC, Intel Xeon).", "a search for a fragment's poses with the learned potential PET-MAD (85 atoms): 61 s on 16 vCPUs (AMD EPYC).", "a search for a fragment's poses among spectators with the learned potential PET-MAD (89 atoms): 100 s on 16 vCPUs (AMD EPYC).", "r²SCAN+rVV10 single point on a slab in our DFT code, with a search for lower electronic states, 2 runs (88 to 89 atoms): 188 to 388 s each on 16 vCPUs (AMD EPYC, Intel Xeon).", "optB88-vdW single point on a slab in our DFT code, with a search for lower electronic states, 2 runs (88 to 89 atoms): 60 to 77 s each on 16 vCPUs (AMD EPYC).", "RPBE single point on a slab in our DFT code, with a search for lower electronic states, 2 runs (88 to 89 atoms): 41 to 53 s each on 16 vCPUs (AMD EPYC).", "rev-vdW-DF2 force constants of an adsorbate by finite differences in our DFT code (89 atoms): 78 s on 16 vCPUs (AMD EPYC)."]}